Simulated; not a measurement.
{"conductor": "Cu (fcc)", "boundary": "Σ19 (116)[1-10] symmetric tilt boundary", "disorientation_deg": 26.5, "series": ["The resistance of grain boundaries in Cu (fcc): symmetric tilt about [1-10]", "The resistance of the Σ19 (116)[1-10] symmetric tilt boundary in cubic conductors"], "method": "Landauer transmission at zero bias between two semi-infinite perfect crystals, from plane-wave PAW DFT in our DFT code, in r²SCAN, PBEsol and LAK (the meta-GGA of Lebeda, Aschebrock and Kümmel), all on one structure. The junction's potential comes from a slab of 188 atoms, with about 15 Å or more of each crystal, k-points that span 38 Å or more, a Gaussian smearing of 0.1 eV and no search for lower electronic states. The program then solved that slab again with Fermi–Dirac occupations at 300 K, on k-points that it chose for an error of 1% in the resistance (105 inequivalent ones in r²SCAN, where the table of runs counts the first run's). Each crystal's potential comes from a bulk run of its own. The plane waves fade out smoothly around 450 eV in r²SCAN, 360 eV in PBEsol and 570 eV in LAK. The conductance per area, G, is averaged over the electrons' energies at 300 K, with the atoms at rest, and is summed over 750 inequivalent k-points in r²SCAN, which the program refined. With G₁ and G₂ the perfect crystals' ballistic conductances, the specific resistance is 1/G − (1/G₁ + 1/G₂)/2, a formula that takes the arriving electrons' directions to be randomised. 1 fΩ m² is 10⁻¹⁵ Ω m².", "structure_found_by": "The clean boundary is flat, ordered and at 0 K. 7,361 trials on interatomic potentials, ranked by the learned potential PET-MAD, proposed its forms. r²SCAN relaxed the best in a periodic bicrystal, whose boundaries are about 12 Å apart, and this is the lowest that ended soundly, or the simplest that ties with it. It was then set between two perfect crystals at r²SCAN's lattice, which were held at the offset of that bicrystal's grains, and r²SCAN relaxed the 25 Å between them again, in a slab with about 7 Å or more of each.", "tests": "On 15 ordered grain boundaries in 11 conductors, 25 Å of each crystal in the slab changed the resistance by at most 0.5%. Relaxing a region about 10 Å thicker around each of those boundaries changed its resistance by at most 2%. As a second code, SIESTA with TBtrans repeated 200 of our smaller ordered boundaries in PBEsol, on the same structures and by the same formula. Of those, 95 had a guest, and 183 were drawn at random. It gave no result on 2 more. Our DFT code's whole resistance differed from SIESTA's by a median 1.3%, and by at most 20%.", "lab_check": "This method missed its lab check. As a share of what measured polycrystals show for each boundary crossed, which is itself uncertain by up to twofold, the median resistance of clean coincidence boundaries was about 90% in Al, 20% in Cu and 20% in Ni. Against less certain measurements it was about 50% in Au and 80% in Mo. Aluminium's coherent twin resisted 9 times as much as in its one measurement, in each of two programs. Earlier studies by this method missed too, as real boundaries in bulk metals resisted more than the calculated ones.", "doubts": ["Some of these results are doubtful; see the notes after them."], "results": {"r²SCAN": {"specific_resistance_fOhm_m2": 0.134, "conductance_per_fOhm_m2": 0.9786, "perfect_crystal's_ballistic_conductance_per_fOhm_m2": 1.13, "percent_of_channels_reflected": 13.2, "program's_estimate_of_the_k_sum's_error_in_the_conductance_percent": 0.3}, "PBEsol": {"specific_resistance_fOhm_m2": 0.135, "conductance_per_fOhm_m2": 0.9802, "perfect_crystal's_ballistic_conductance_per_fOhm_m2": 1.13, "percent_of_channels_reflected": 13.3, "program's_estimate_of_the_k_sum's_error_in_the_conductance_percent": 0.2}, "LAK": {"specific_resistance_fOhm_m2": 0.138, "conductance_per_fOhm_m2": 0.9729, "perfect_crystal's_ballistic_conductance_per_fOhm_m2": 1.12, "percent_of_channels_reflected": 13.4, "program's_estimate_of_the_k_sum's_error_in_the_conductance_percent": 0.3}}, "range_across_methods_as_percent_of_their_mean": 2.7, "resistivity_that_one_such_boundary_across_a_line_every_10_nm_would_add_uOhm_cm": {"r²SCAN": 1.34, "PBEsol": 1.35, "LAK": 1.38}, "the_boundary": {"about": "In r²SCAN, for the clean boundary in the periodic bicrystal. A bond joins atoms within 3.05 Å. An atom is disturbed if its neighbours lie, as a root mean square, over a tenth of the shortest bond from their places in either grain. The grains are distorted even in their middles, so the bicrystal's two boundaries interact. ", "lattice_constants_A": [3.576, 3.576, 3.576], "energy_J_m2": 0.765, "excess_volume_A3_per_A2": 0.17, "repeat's_area_A2": 39.4, "the_boundary's_plane_is": "a glide plane", "disturbed_atoms_per_nm2": 71.1, "net_bonds_missing_per_nm2": 5.1, "shortest_distances_A": {"bicrystal": {"Cu–Cu": 2.34}, "bulk": {"Cu–Cu": 2.53}}}, "its_electrons": {"method": "r²SCAN", "percent_reflected_at_0.15_eV_below_the_Fermi_level_at_it_and_0.15_eV_above": [13, 13, 14], "least_and_most_Bader_charge_e": {"between_the_crystals": {"Cu": [-0.04, 0.04]}, "in_the_lower_crystal": {"Cu": 0.0}}}, "structure": {"repeat_in_the_plane_A": [[2.5284, 0.0, 0.0], [0.0, 15.5859, 0.0]], "lower_crystal": {"fills_the_heights_below_A": 0.083, "vectors_A": [[-2.5284, 0.0, 0.0], [0.0, -15.5859, 0.0], [1.2642, -6.5625, 0.29]], "atoms_A": [["Cu", 0.0, 0.615, 6.318]]}, "atoms_between_A": [["Cu", 1.264, 13.729, 0.214], ["Cu", 0.0, 7.184, 0.523], ["Cu", 1.264, 0.61, 0.795], ["Cu", 0.0, 9.635, 1.103], ["Cu", 1.264, 3.086, 1.376], ["Cu", 0.0, 12.079, 1.669], ["Cu", 1.264, 5.564, 1.979], ["Cu", 0.0, 14.539, 2.223], ["Cu", 1.264, 8.012, 2.573], ["Cu", 0.0, 1.436, 2.802], ["Cu", 1.264, 10.445, 3.149], ["Cu", 0.0, 3.923, 3.387], ["Cu", 1.264, 12.888, 3.681], ["Cu", 0.0, 6.399, 4.041], ["Cu", 1.264, 15.364, 4.215], ["Cu", 0.0, 8.83, 4.643], ["Cu", 1.264, 2.276, 4.798], ["Cu", 0.0, 11.262, 5.193], ["Cu", 1.264, 4.732, 5.407], ["Cu", 0.0, 13.72, 5.669], ["Cu", 0.0, 0.623, 6.189], ["Cu", 1.264, 7.224, 6.132], ["Cu", 1.264, 9.649, 6.721], ["Cu", 0.0, 3.07, 6.83], ["Cu", 1.264, 12.126, 7.205], ["Cu", 0.0, 5.501, 7.412], ["Cu", 1.264, 14.599, 7.625], ["Cu", 1.264, 1.383, 8.203], ["Cu", 0.0, 8.046, 8.271], ["Cu", 0.0, 10.552, 8.733], ["Cu", 1.264, 3.822, 8.889], ["Cu", 0.0, 13.136, 9.173], ["Cu", 1.264, 6.179, 9.393], ["Cu", 1.264, 15.213, 10.013], ["Cu", 0.0, 2.109, 10.178], ["Cu", 1.264, 9.056, 10.343], ["Cu", 1.264, 11.615, 10.654], ["Cu", 0.0, 4.522, 11.074], ["Cu", 0.0, 7.018, 11.22], ["Cu", 0.0, 13.555, 11.676], ["Cu", 0.0, 0.536, 11.931], ["Cu", 1.264, 2.653, 12.314], ["Cu", 0.0, 10.446, 12.38], ["Cu", 1.264, 8.329, 12.763], ["Cu", 1.264, 5.762, 13.018], ["Cu", 1.264, 14.811, 13.473], ["Cu", 1.264, 12.315, 13.62], ["Cu", 0.0, 3.822, 14.04], ["Cu", 0.0, 1.263, 14.35], ["Cu", 1.264, 9.902, 14.515], ["Cu", 0.0, 7.42, 14.681], ["Cu", 0.0, 13.972, 15.301], ["Cu", 1.264, 5.343, 15.52], ["Cu", 0.0, 11.615, 15.805], ["Cu", 1.264, 2.759, 15.96], ["Cu", 1.264, 0.253, 16.423], ["Cu", 0.0, 9.176, 16.491], ["Cu", 0.0, 6.806, 17.068], ["Cu", 1.264, 13.294, 17.281], ["Cu", 0.0, 4.333, 17.489], ["Cu", 1.264, 10.863, 17.864], ["Cu", 0.0, 1.856, 17.973], ["Cu", 0.0, 15.017, 18.562], ["Cu", 1.264, 8.416, 18.505], ["Cu", 1.264, 5.927, 19.025], ["Cu", 0.0, 12.525, 19.287], ["Cu", 1.264, 3.469, 19.501], ["Cu", 0.0, 10.069, 19.895], ["Cu", 1.264, 1.037, 20.05], ["Cu", 0.0, 7.571, 20.478], ["Cu", 1.264, 14.192, 20.653], ["Cu", 0.0, 5.095, 21.012], ["Cu", 1.264, 11.716, 21.306], ["Cu", 0.0, 2.652, 21.545], ["Cu", 1.264, 9.229, 21.892], ["Cu", 0.0, 0.219, 22.12], ["Cu", 1.264, 6.746, 22.471], ["Cu", 0.0, 13.357, 22.714], ["Cu", 1.264, 4.286, 23.025], ["Cu", 0.0, 10.879, 23.317], ["Cu", 1.264, 1.842, 23.59], ["Cu", 0.0, 8.403, 23.899], ["Cu", 1.264, 14.977, 24.17], ["Cu", 0.0, 5.936, 24.48]], "upper_crystal": {"fills_the_heights_above_A": 24.611, "vectors_A": [[2.5284, 0.0, 0.0], [0.0, 15.5859, 0.0], [-1.2642, 6.5625, 0.29]], "atoms_A": [["Cu", 0.0, 14.971, 18.665]]}}, "notes_on_the_results": {"doubts": ["Its disturbed atoms lie in separate layers, or spread over more than 9 Å, so it may include a fault beside the named boundary, and its values are those of the whole.", "Few or none of the search's random starts led straight to this form, so a lower one may well exist.", "A lower candidate was set aside, since its grains had distorted to their middles or its relaxation hadn't ended.", "The bicrystal in which it was searched was distorted even in its grains' middles, so thicker grains may have another form."]}, "run_times": ["r²SCAN relaxation between two leads, in our DFT code (132 atoms): 16 s on one H200.", "r²SCAN transmission in our DFT code (188 atoms): 321 s on one H200.", "PBEsol transmission in our DFT code (188 atoms): 240 s on one H200.", "LAK transmission in our DFT code (188 atoms): 825 s on one H200."]}